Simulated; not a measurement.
{"formula": "Cs4Bi2CuCl12", "space_group": "C2/m", "property": "relaxed structure and formation energy", "method": {"name": "r²SCAN+rVV10", "program": "dft"}, "notes": ["A learned potential took the relaxation's first steps, and DFT finished it. No distortion of lower symmetry was looked for, except any that an order of spins or orbitals brings, so the crystal may be unstable against one.", "The values with spin–orbit coupling rest on a further run, with no atom moved and the spins started along c. All the others leave it out. In our tests on four compounds of Pb, formation energies lay 0.12 eV per atom below measured enthalpies on average without the coupling, and 0.03 below with it.", "The hull is built from a list of measured and predicted phases of these elements, in the same method. Most of those were relaxed by a learned potential and then loosely by DFT, which in a few left the potential's cell as it was.", "In our tests the cohesive energies of 22 transition metals missed by 0.4 eV per atom on average, and a compound carries its elements' errors in proportion.", "Without spin–orbit coupling, which lowers free atoms of Tl, Pb, Bi and Po, the cohesive energy is too high.", "A label such as Cs1 counts that element's sites, in the structure's order.", "The formation energy is relative to bcc Cs, rhombohedral Bi, fcc Cu and Cl₂ molecules.", "Our list of phases has no other structure of this formula, so none was compared.", "r²SCAN binds monovalent Cu in halides too weakly against divalent Cu and the metal, by 0.3 to 0.5 eV for each Cu atom in our tests against measurement. So it makes the real CuCl, CuBr and CuI unstable, and halides with less Cu too stable.", "Without a U, the gap in r²SCAN+rVV10 of a compound with moments on an open d shell can be several times too narrow.", "r²SCAN+rVV10 can choose the wrong magnetic order, or give one to a crystal that really has none."], "caution": "Some of these results are doubtful; see the notes after them.", "values": {"formation_energy_eV_per_atom": -1.713, "energy_above_hull_meV_per_atom": 1, "cohesive_energy_eV_per_atom": 3.19, "band_gap_eV": 0.67, "density_g_per_cm3": 4.14, "volume_Å3_per_atom": 30.39, "magnetic_order": "antiferromagnetic", "kind_of_order_is_decided_in_this_method": true, "net_moment_μB_per_formula_unit": 0.0, "formation_energy_with_spin_orbit_eV_per_atom": -1.67, "band_gap_with_spin_orbit_eV": 0.66, "dimensions_of_bonding": 3, "is_polar": false, "nearest_neighbours_Å": {"Cu–Cl": 2.31, "Bi–Cl": 2.55, "Cs–Cl": 3.64}, "neighbours": {"Cs1 and Cs2": "12 Cl at 3.64 to 3.78 Å [CsCl₁₂ cuboctahedron]", "Bi": "6 Cl at 2.55 to 2.88 Å [BiCl₆ octahedron, uneven bonds]", "Cu": "6 Cl (4 at 2.31 and 2 at 2.73 Å) [CuCl₆ octahedron, uneven bonds]", "Cl1": "1 Cu at 2.73 Å, 1 Bi at 2.74 Å (Cu–Cl–Bi 179°) and 4 Cs (3 at 3.65 and 1 at 3.67 Å)", "Cl2 and Cl4": "1 Bi at 2.55 to 2.63 Å and 4 Cs at 3.64 to 3.74 Å", "Cl3": "1 Cu at 2.31 Å, 1 Bi at 2.88 Å (Cu–Cl–Bi 179°) and 4 Cs at 3.74 to 3.78 Å"}, "lowest_mixture_of_other_formulas": [{"formula": "Cs3Bi2Cl9", "space_group": "Pnma", "share_of_atoms": 0.737, "formation_energy_eV_per_atom": -1.798, "structure_is_from": "the Materials Project"}, {"formula": "CsCuCl3", "space_group": "P6_122", "share_of_atoms": 0.263, "formation_energy_eV_per_atom": -1.479, "structure_is_from": "the Materials Project"}], "energy_above_that_mixture_meV_per_atom": 1}, "structure": {"cell": {"a": 13.063, "b": 7.296, "c": 13.066, "beta": 111.95}, "sites": [["Cs", "4i", 0.1231, 0, 0.3768], ["Cs", "4i", 0.3739, 0, 0.1268], ["Bi", "4i", 0.2504, 0, 0.7449], ["Cu", "2a", 0, 0, 0], ["Cl", "4i", 0.1272, 0, 0.8747], ["Cl", "4i", 0.375, 0, 0.6265], ["Cl", "8j", 0.1111, 0.2249, 0.1119], ["Cl", "8j", 0.1274, 0.2515, 0.625]], "relaxed_in": "r²SCAN+rVV10", "before_relaxation": {"source": "a guess, made by putting other elements into another crystal's structure, and relaxing or resizing it with learned potentials", "space_group": "C2/m", "cell": {"a": 13.277, "b": 7.326, "c": 13.263, "beta": 112.68}, "sites": [["Cs", "4i", 0.123, 0, 0.3772], ["Cs", "4i", 0.3745, 0, 0.1259], ["Bi", "4i", 0.2501, 0, 0.7487], ["Cu", "2a", 0, 0, 0], ["Cl", "4i", 0.1273, 0, 0.8753], ["Cl", "4i", 0.3731, 0, 0.6325], ["Cl", "8j", 0.1118, 0.226, 0.1122], ["Cl", "8j", 0.1278, 0.2508, 0.6266]]}}, "notes_on_the_results": {"notes": ["Through its 6 Cl, Bi shares corners with 3 Cu. Through its 6 Cl, Cu shares corners with 6 Bi. That count leaves out Cs.", "The relaxed crystal is itself among the listed phases, one built by analogy with a form of Cs₄CuSb₂Cl₁₂.", "Whether the band gap is direct is left open, since the calculated cell, of 38 atoms, is nearly 4 copies of a smaller one, whose bands it folds together.", "Spin–orbit coupling changes the gap by at most a third, and on average narrows the direct gaps by under a third of the least one, so the bands are taken not to be inverted by it. Its band edges weren't searched for again with spin–orbit coupling, so its gap with that may be too wide."], "on_the_method": {"known_error": "On compounds with a large volume per atom in our tests, it missed measured formation enthalpies by 0.06 eV per atom and volumes by 1.7% on average. Its competing phases and elements may have used any of our builds. Put on one zero, their energies agreed within 0.13 meV per atom in nine of ten, but about one magnetic run in fifty ended in another state."}}, "run_times": {"relaxation_and_ground_state": ["The learned potential PET-MAD, first guess at the structure, which DFT may not use (19 atoms): 8 s on 4 vCPUs (AMD EPYC).", "r²SCAN+rVV10 single point, 10 runs: from 8 s (19 atoms, 18 k-points, spin-polarised) to 40 s (38 atoms, 32 k-points, spin-polarised) on 16 vCPUs, summing to 3.8 min.", "r²SCAN+rVV10 relaxation, 2 runs (spin-polarised): 26 s (19 atoms, 32 k-points, 7 steps) and 65 s (38 atoms, 16 k-points, 6 steps) on 16 vCPUs (Intel Xeon).", "r²SCAN+rVV10 single point with band energies, 3 runs (38 atoms, spin-polarised): from 42 s (32 k-points, bands at 44 k-points) to 4.4 min (32 k-points, bands at 84 k-points) on 16 vCPUs, summing to 6.0 min.", "r²SCAN+rVV10+SOC single point with band energies (38 atoms, 12 k-points, bands at 13 k-points): 2.1 min on 16 vCPUs (Intel Xeon).", "Together these used 3.6 vCPU-hours."]}}